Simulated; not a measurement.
{"formula": "GdRh", "space_group": "Pm-3m", "property": "relaxed structure and ground state", "method": {"name": "vdW-DF3-opt2", "program": "VASP 6.6.1", "in_general": "The crystal is relaxed with density functional theory in VASP, a plane-wave PAW code, using vdW-DF3-opt2, a nonlocal van der Waals functional, with spin. DFT starts from a learned potential's guess (PET-MAD or PET-OMat) where that lies near the starting structure, and from the starting structure too where the guess goes far. A few collinear magnetic orders are tried wherever a moment survives, and the relaxation keeps the starting symmetry unless such an order lowers it. All this is at 0 K, for perfectly ordered crystals, without zero-point energy, spin–orbit coupling or a Hubbard U. VASP gives the energies, forces and stresses, and our own optimiser moves the atoms and the cell, with the stress corrected for the finite cutoff."}, "caution": "Some of these results are doubtful; see the notes after them.", "structure": {"cell": {"a": 3.43}, "sites": [["Gd", "1a", 0, 0, 0], ["Rh", "1b", 0.5, 0.5, 0.5]], "relaxed_in": "vdW-DF3-opt2", "starting_structure": "a measured one from the Crystallography Open Database", "before_relaxation": {"space_group": "Pm-3m", "cell": {"a": 3.435}, "sites": [["Gd", "1a", 0, 0, 0], ["Rh", "1b", 0.5, 0.5, 0.5]]}}, "values": {"volume_Å3_per_atom": 20.18, "density_g_per_cm3": 10.7, "formation_energy_eV_per_atom": -0.787, "band_gap_eV": 0.0, "magnetic_order": "ferromagnetic", "net_spin_moment_μB_per_formula_unit": 7.01, "largest_atomic_spin_moment_μB": 6.95}, "measured": ["Measured at an unlisted temperature: a = 3.435 Å (Zeitschrift für Metallkunde 64, 197, 1973; COD 1523669). The relaxed volume is 0.4% smaller."], "notes_on_the_results": {"notes": ["Relaxed GdRh: space group Pm-3m, 2 atoms in the primitive cell, 20.18 Å³ per atom, 10.70 g/cm³", "Neighbours: Gd has 8 Rh at 2.97 Å and 6 Gd at 3.43 Å. Rh has 8 Gd at 2.97 Å and 6 Rh at 3.43 Å.", "Formation energy: −0.787 eV per atom, from hcp Gd (space group P6_3/mmc, antiferromagnetic in vdW-DF3-opt2, unlike the real metal) and fcc Rh (space group Fm-3m).", "Magnetism: undecided, since the lowest states are too close to rank with confidence. One has opposed spins and no net moment, and the results here are for another, which is ferromagnetic, with a net moment of 7.01 μB per formula unit (μ₀M = 2.024 T). The moments within atomic spheres, whose radii are about 0.4 of each atom's shortest bond and so grow with it, are Gd 6.95, Rh −0.07 μB.", "No state is clearly lower than this one, of those found from four collinear starts. On the structure relaxed from parallel spins, rougher runs with fewer k-points give the states these energies in meV per Gd, by the share of Gd–Gd pairs that are opposed: 2/3 at 3.43 Å, −2.7; 1/3 at 3.43 Å, −1.0; parallel, 0; all at 3.43 Å, +3.6. With each relaxed and with the full k-points, the best other state lies 0.3 meV per Gd lower. That is within these runs' error, and here parallel spins are shown.", "Band gap (vdW-DF3-opt2): none, so it is a metal. The density of states at the Fermi level, averaged over about 0.1 eV, is 0.57 per eV per atom. Its spin polarisation is 0%."]}, "run_times": {"this_calculation": ["VASP, vdW-DF3-opt2 single point, 6 runs (spin-polarised, light settings): from 24 s (2 atoms, 108 k-points) to 87 s (4 atoms, 512 k-points) on 16 vCPUs, summing to 5.1 min.", "The learned potential PET-OMat, finite-difference Hessian to precondition DFT's relaxation, 3 runs: from 9 s (2 atoms) to 12 s (4 atoms) on 4 vCPUs (AMD EPYC), summing to 32 s.", "VASP, vdW-DF3-opt2 relaxation, 3 runs (spin-polarised): from 85 s (2 atoms, 1,024 k-points, 3 steps) to 11 min (4 atoms, 1,458 k-points, 5 steps) on 16 vCPUs, summing to 14 min.", "VASP, vdW-DF3-opt2 single point with band energies (2 atoms, 2,916 k-points, bands at 118 k-points, spin-polarised): 65 s on 16 vCPUs (AMD EPYC).", "Together these used 5.5 vCPU-hours."]}}